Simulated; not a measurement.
{"formula": "InSiTe", "space_group": "R-3m", "property": "point defect", "of": {"defect": "As on Te's site"}, "method": {"name": "r²SCAN+rVV10 supercell at one k-point, searched from several starting structures in PBEsol, corrected for its size, and set against HSE06's band edges", "program": "VASP 6.6.1, with our DFT code for the band edges and the permittivity, and pydefect 0.10.1 for the correction", "known_error": "Twenty-four acceptors' levels were 0.26 eV from measured ones on average, and mostly too deep; formation energies were 0.5 eV off for Schottky and Frenkel pairs, nearly all in halides, and a like calculation of neutral oxygen vacancies was 0.8 eV off."}, "notes": ["Charges from +3 to −1 were calculated, in a supercell of 48 atoms whose images lie 10.9 Å apart. There, at one mean-value k-point, away from Γ, VASP relaxed 14 defect structures with PBEsol, and then, with r²SCAN+rVV10, the best at each charge that the defect held. A relaxation stops, often at its first step in the second functional, once it is predicted to gain under 4 meV more in the first or 8 meV in the second, and that gain is counted. One that runs out of steps may have up to 50 meV left. The size correction (after Kumagai and Oba) uses a static permittivity of 9.0 to 12.2 by axis.", "Only the nearest neighbours are listed, so longer bonds may be left out.", "The remaining notes are on the crystal's structure and ground state.", "Without spin–orbit coupling, a narrow gap in r²SCAN+rVV10 of a compound of Sb, Te, Hg or Tl can be too wide as well as too narrow.", "With spin–orbit coupling a gap in r²SCAN+rVV10 is usually too narrow, so it needn't be nearer the real one than the gap without."], "caution": "Some of these results are doubtful; see the notes after them.", "structure": {"cell": {"a": 4.104, "c": 36.788}, "sites": [["In", "6c", 0, 0, 0.2463], ["Si", "6c", 0, 0, 0.1761], ["Te", "6c", 0, 0, 0.3799]], "relaxed_in": "r²SCAN+rVV10", "starting_structure": "a guess, made by putting other elements into a structure that a learned potential had relaxed, and scaling its cell"}, "values": {"host_band_gap_eV": 0.9, "stable_charges": [0, -1], "transition_levels": [{"charges": "0/-1", "above_valence_band_eV": 0.03, "below_conduction_band_eV": 0.87, "kind": "shallow acceptor"}], "formation_energy_with_fermi_level_at_valence_band_top_eV": {"0": 0.9, "-1": 0.93}, "formation_energy_with_fermi_level_in_mid_gap_eV": 0.48, "growth_for_these_energies": {"favours_the_defect": "most", "chemical_potentials_from_elements_at_0_K_eV": {"As": -0.71, "Te": -0.87}, "in_equilibrium_with": ["the phases into which the crystal would decompose, in its place", "solid InTe (structure by analogy)", "solid InAs from the Materials Project"]}}, "ground_state": {"method": "r²SCAN+rVV10", "program": "our DFT code", "energy_above_hull_meV_per_atom": 100, "magnetic_order": "none"}, "notes_on_the_results": {"notes": ["Aligned by the mean electrostatic potential, HSE06's valence-band top lies 0.18 eV below r²SCAN+rVV10's, and its conduction-band bottom 0.12 eV above r²SCAN+rVV10's, whose gap is 0.60 eV with the supercell's settings. These values leave out spin–orbit coupling, which narrows the ground state's gap by 0.11 eV. Unless it is said below, a deep level stays put while those edges move, so its depth changes by that edge's shift.", "The level (0/−1) is shallow: no deeper state of its hole was found by a search that began in PBEsol, and a hydrogen-like model with a calculated band mass of 0.26 free-electron masses binds it by roughly 0.029 eV.", "At a charge of −1, it has 3 In at 2.59 Å, where Te had 3 In at 2.80 Å.", "These energies put the crystal 100 meV per atom above its competing phases of other formulas, so it is taken as level with them, which narrows the chemical potentials' range or fixes them.", "With the Fermi level at the valence-band top, the formation energy is 1.75 eV at a charge of +1. By these runs that charge is never stable, and in a larger cell the defect may not keep it.", "No growth is in equilibrium with so unstable a crystal. Its own atoms' chemical potentials are on average 0.10 eV higher than those that are used, and one element's may be many times that, which would shift the formation energies, but not the levels.", "The remaining notes are on the crystal's structure and ground state.", "The crystal's relaxation moved far from the starting structure."]}, "run_times": {"this_property": ["Our DFT code, r²SCAN single point, 2 runs (6 atoms): 5 s (256 k-points) and 7 s (64 k-points) on 4 vCPUs (AMD EPYC).", "Our DFT code, r²SCAN single point with band energies, 2 runs (6 atoms, 128 k-points): 5 s (bands at 3 k-points) and 8 s (bands at 89 k-points) on 4 vCPUs (AMD EPYC).", "Our DFT code, HSE06 single point with band energies (6 atoms, 100 k-points, bands at 1 k-point): 41 s on 16 vCPUs (AMD EPYC).", "Our DFT code, r²SCAN single point with band energies (6 atoms, 98 k-points, bands at 4 k-points): 6 s on 4 vCPUs (AMD EPYC).", "Our DFT code, r²SCAN DFPT Γ-point phonons, permittivity and Born charges with their ground state (6 atoms, 256 k-points, further k-points of its own for the field's response): 70 s on 16 vCPUs (AMD EPYC).", "pydefect, finite-size charge corrections, 15 runs: 2 to 4 s each on 4 vCPUs, summing to 39 s.", "Its runs, timed or not, include those on the perfect crystal, and any on an element, but not those behind its hull of competing phases."]}}